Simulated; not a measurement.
{"material": "Ba on N-terminated diamond(110)", "family": "contacts to diamond", "design": {"semiconductor": "diamond", "face": "(110)", "contact": "Ba", "termination": "N"}, "name": "Ba on N-terminated diamond(110)", "semiconductor": "diamond", "semiconductor_face": "(110)", "contact": "Ba", "contact_structure": "bcc", "contact_space_group": "Im-3m", "spin": "none, so any magnetic order is left out", "terminating_element": "N", "segregated_element": null, "method": "Periodic cells of alternating semiconductor and contact, each with two interfaces and its own orientation of the contact, which takes the strain. The learned potential PET-MAD chose each cell's endings and arrangement. Our DFT code then relaxed all but the semiconductor's middle in r²SCAN (PAW, 480 eV). A barrier joins r²SCAN's Fermi level to the bulk's HSE06 band edges through the electrostatic potential in that middle, with spin–orbit coupling in the valence edge. It and the interface energy are means of the cell's two interfaces. The interface energy is against the bulk semiconductor and the strained contact, whose strain energy is the learned potential's, at the chemical potentials given, which are in the middle of any range that is left free, and against the pure element for any added atoms. That with no reservoir has each cell at the potentials that favour it least, of those that the two crystals allow. A relaxation has settled once its forces are under 0.12 eV/Å and the next step promises under 0.03 eV, or once they are under 0.35 eV/Å and two steps have gained under 0.03 eV.", "check_against_measurements": {"summary": "This method failed its comparison with measurements on such contacts. Against published hole barriers of 38 contacts on bare or terminated diamond, it was 0.62 eV off (root mean square), and 0.31 eV too high on average. The difference between two contacts or terminations was 0.66 eV off, which ties with the 0.67 eV of predicting none. Compounds and interface energies are unchecked. That comparison came before terminated faces were made to keep their order, and a rerun of most of those cases was no better. The calculated gap is 5.30 eV, against a measured 5.47 (as quoted by Baumann and Nemanich, Journal of Applied Physics 83, 2072, 1998). So these values are this method's, and aren't known to be a real contact's.", "properties": {}}, "notes": ["every interface is clean and at 0 K; the search lets the outer 3 to 4 Å of each crystal mix, which for a reactive metal can take up most or all of the contact, as that may be only 11 Å thick", "the search is short and can miss the lowest arrangement, and the barriers have no image lowering or band bending", "the k-mesh is shifted to leave out the zone's centre, so states at a band's very edge aren't sampled; a negative barrier means that the Fermi level lies in the band, and its size is rough", "VASP supplied the band edges' small steps from the k-mesh to the true extrema, and the spin–orbit shift", "each face has one terminating atom for each of its outer atoms, and the search favoured arrangements that keep that layer on it under the contact"], "electron_barrier_eV": 2.41, "hole_barrier_eV": 2.88, "hse06_band_gap_eV": 5.3, "interface_energy_J_per_m2": 4.1, "interface_energy_with_no_reservoir_J_per_m2": 4.1, "values_are": "means over the cells", "cells_without_a_result": 0, "barrier_standard_error_eV": 0.12, "barrier_standard_error_is": "from the difference between a cell's two interfaces", "chemical_potentials_against_the_elements_eV": {"C": 0.0, "Ba": 0.0}, "cells": [{"contact_face": "(110)", "contact_strains_percent": [-0.6, -0.6], "area_angstrom2": 53.8, "formula": "C180Ba15N24", "electron_barrier_eV": 2.4, "hole_barrier_eV": 2.89, "interface_energy_J_per_m2": 4.04, "rough_electron_barriers_at_the_semiconductors_upper_and_lower_faces_from_the_field_in_its_middle_eV": [2.65, 2.16], "k_mesh": [6, 2, 1], "largest_force_eV_per_angstrom": 0.292, "relaxation_settled": true, "thickest_mixed_layer_angstrom": 0.0, "contact_atoms": 15, "contact_atoms_over_3.6_angstrom_from_the_semiconductors": 10, "structure_from_the_learned_potential": {"lattice_angstrom": [[2.518, 3.561, 0.0], [-10.071, 7.121, 0.0], [1.614, -1.293, 39.092]], "species": ["Ba", "Ba", "Ba", "N", "N", "N", "N", "N", "N", "N", "N", "N", "N", "N", "N", "C", "C", "C", "C", "C", "C", "C", "C", "C", "C", "C", "C", "C", "C", "C", "C", "C", "C", "C", "C", "C", "C", "C", "C", "C", "C", "C", "C", "C", "C", "C", "C", "C", "C", "C", "C", "C", "C", "C", "C", "C", "C", "C", "C", "C", "C", "C", "C", "C", "C", "C", "C", "C", "C", "C", "C", "C", "C", "C", "C", "C", "C", "C", "C", "C", "C", "C", "C", "C", "C", "C", "C", "C", "C", "C", "C", "C", "C", "C", "C", "C", "C", "C", "C", "C", "C", "C", "C", "C", "C", "C", "C", "C", "C", "C", "C", "C", "C", "C", "C", "C", "C", "C", "C", "C", "C", "C", "C", "C", "C", "C", "C", "C", "C", "C", "C", "C", "C", "C", "C", "C", "C", "C", "C", "C", "C", "C", "C", "C", "C", "C", "C", "C", "C", "C", "C", "C", "C", "C", "C", "C", "C", "C", "C", "C", "C", "C", "C", "C", "C", "C", "C", "C", "C", "C", "C", "C", "C", "C", "C", "C", "C", "C", "C", "C", "C", "C", "C", "C", "C", "C", "C", "C", "C", "C", "C", "C", "C", "C", "C", "N", "N", "N", "N", "N", "N", "N", "N", "N", "N", "N", "N", "Ba", "Ba", "Ba", "Ba", "Ba", "Ba", "Ba", "Ba", "Ba", "Ba", "Ba", "Ba"], "cartesian_positions_angstrom": [[-4.621, 7.951, -11.584], [-2.125, 4.122, -11.543], [0.3, 0.83, -11.516], [-0.419, 2.802, -9.525], [-7.712, 6.278, -9.495], [-5.97, 8.815, -9.49], [-7.877, 9.882, -9.471], [-8.598, 8.847, -9.435], [-5.926, 5.25, -9.43], [-1.437, 1.862, -9.396], [-4.875, 6.151, -9.363], [-3.647, 5.329, -9.312], [-2.481, 6.23, -9.299], [-2.669, 2.667, -9.29], [-1.323, 5.365, -9.269], [-6.217, 7.988, -8.262], [-7.537, 7.096, -8.262], [2.449, 3.581, -8.254], [-8.802, 8.031, -8.24], [-0.109, 3.56, -8.232], [1.17, 4.47, -8.216], [-6.189, 4.461, -8.187], [-4.949, 7.104, -8.188], [-4.996, 3.559, -8.107], [-3.746, 4.452, -8.104], [-1.308, 4.456, -8.101], [-2.557, 3.556, -8.097], [-6.281, 8.895, -6.988], [-7.563, 9.797, -6.98], [-7.536, 6.231, -6.973], [1.246, 1.779, -6.966], [-0.034, 2.657, -6.965], [-6.263, 5.353, -6.935], [-1.293, 1.765, -6.926], [-5.004, 6.245, -6.907], [-3.763, 5.346, -6.87], [-2.534, 2.664, -6.868], [-2.506, 6.236, -6.862], [-1.275, 5.334, -6.858], [-7.55, 7.126, -5.697], [-8.815, 8.009, -5.693], [-6.293, 8.019, -5.693], [2.517, 3.555, -5.693], [1.252, 4.436, -5.674], [-0.007, 3.547, -5.672], [-5.029, 7.137, -5.663], [-6.288, 4.464, -5.657], [-1.262, 4.439, -5.628], [-5.034, 3.571, -5.627], [-3.774, 4.453, -5.623], [-2.522, 3.556, -5.622], [-7.553, 9.79, -4.421], [-6.296, 8.904, -4.421], [1.26, 1.775, -4.418], [-7.554, 6.236, -4.42], [0.0, 2.66, -4.413], [-6.295, 5.351, -4.406], [-1.259, 1.771, -4.405], [-5.036, 6.24, -4.401], [-2.517, 2.663, -4.387], [-3.777, 5.348, -4.387], [-1.258, 5.338, -4.385], [-2.518, 6.233, -4.386], [-7.553, 7.121, -3.147], [-6.294, 8.011, -3.147], [-2.518, 7.121, -3.147], [-3.777, 4.451, -3.147], [-5.036, 7.121, -3.147], [-3.777, 8.011, -3.147], [-2.518, 3.561, -3.147], [-1.259, 4.451, -3.147], [-7.553, 10.682, -3.147], [-8.812, 8.011, -3.147], [0.0, 3.561, -3.147], [-1.259, 0.89, -3.147], [-6.294, 8.902, -1.888], [-7.553, 6.231, -1.888], [-3.777, 5.341, -1.888], [-2.518, 6.231, -1.888], [-6.294, 5.341, -1.888], [-5.036, 6.231, -1.888], [-1.259, 5.341, -1.888], [-2.518, 2.67, -1.888], [-8.812, 8.902, -1.888], [-7.553, 9.792, -1.888], [-1.259, 1.78, -1.888], [0.0, 2.67, -1.888], [-7.553, 7.121, -0.629], [-6.294, 8.011, -0.629], [-2.518, 7.121, -0.629], [-3.777, 4.451, -0.629], [-5.036, 7.121, -0.629], [-3.777, 8.011, -0.629], [-2.518, 3.561, -0.629], [-1.259, 4.451, -0.629], [-7.553, 10.682, -0.629], [-8.812, 8.011, -0.629], [0.0, 3.561, -0.629], [1.259, 4.451, -0.629], [-6.294, 8.902, 0.629], [-7.553, 6.231, 0.629], [-3.777, 5.341, 0.629], [-2.518, 6.231, 0.629], [-6.294, 5.341, 0.629], [-5.036, 6.231, 0.629], [-1.259, 5.341, 0.629], [-2.518, 2.67, 0.629], [-8.812, 8.902, 0.629], [-7.553, 9.792, 0.629], [-1.259, 1.78, 0.629], [0.0, 2.67, 0.629], [-7.553, 7.121, 1.888], [-6.294, 8.011, 1.888], [-2.518, 7.121, 1.888], [-3.777, 4.451, 1.888], [-5.036, 7.121, 1.888], [-3.777, 8.011, 1.888], [-2.518, 3.561, 1.888], [-1.259, 4.451, 1.888], [-7.553, 10.682, 1.888], [-8.812, 8.011, 1.888], [0.0, 3.561, 1.888], [1.259, 4.451, 1.888], [-6.294, 8.902, 3.147], [-7.553, 6.231, 3.147], [-3.777, 5.341, 3.147], [-2.518, 6.231, 3.147], [-6.294, 5.341, 3.147], [-5.036, 6.231, 3.147], [-1.259, 5.341, 3.147], [-2.518, 2.67, 3.147], [-8.812, 8.902, 3.147], [-7.553, 9.792, 3.147], [-1.259, 1.78, 3.147], [0.0, 2.67, 3.147], [-2.517, 3.559, 4.391], [-1.258, 4.446, 4.391], [-5.037, 3.566, 4.392], [-3.778, 4.452, 4.389], [0.002, 3.555, 4.402], [-3.779, 8.018, 4.404], [1.261, 4.444, 4.403], [-5.038, 7.128, 4.406], [0.001, -0.004, 4.415], [-6.295, 8.015, 4.414], [-7.554, 7.124, 4.415], [-8.811, 8.009, 4.416], [-2.519, 6.235, 5.634], [-2.518, 2.661, 5.636], [-1.26, 5.337, 5.634], [-3.778, 5.35, 5.636], [-1.258, 1.768, 5.656], [0.0, 2.658, 5.664], [-5.035, 6.243, 5.661], [-6.294, 5.354, 5.668], [-7.553, 9.786, 5.689], [-8.811, 8.896, 5.685], [-6.294, 8.907, 5.685], [-7.553, 6.238, 5.681], [-2.522, 3.557, 6.874], [-1.262, 4.441, 6.878], [-3.774, 4.456, 6.872], [-5.033, 3.571, 6.879], [-0.009, 3.545, 6.914], [1.25, 4.434, 6.92], [-6.287, 4.466, 6.922], [-5.028, 7.138, 6.93], [-6.293, 8.02, 6.954], [2.516, 3.553, 6.96], [-8.815, 8.007, 6.964], [-7.55, 7.125, 6.958], [-1.274, 5.335, 8.113], [-2.505, 6.236, 8.11], [-2.534, 2.665, 8.123], [-3.764, 5.347, 8.122], [-1.292, 1.766, 8.159], [-5.005, 6.246, 8.177], [-0.032, 2.659, 8.195], [-6.263, 5.351, 8.213], [-7.537, 6.236, 8.23], [1.242, 1.779, 8.242], [-6.282, 8.9, 8.244], [-7.566, 9.798, 8.259], [-3.743, 4.452, 9.35], [-4.99, 3.55, 9.356], [-1.302, 4.456, 9.357], [-2.554, 3.563, 9.356], [-0.106, 3.556, 9.442], [1.172, 4.47, 9.436], [-4.949, 7.104, 9.47], [-6.189, 4.45, 9.47], [-7.547, 7.104, 9.509], [-6.216, 7.997, 9.515], [-8.823, 8.038, 9.529], [2.44, 3.586, 9.54], [-2.464, 6.205, 10.534], [-3.638, 5.334, 10.546], [-1.301, 5.346, 10.551], [-2.658, 2.691, 10.564], [-1.426, 1.876, 10.589], [-4.866, 6.153, 10.644], [-0.382, 2.762, 10.687], [-7.737, 6.286, 10.716], [-5.965, 8.823, 10.73], [-5.903, 5.225, 10.726], [-8.647, 8.853, 10.752], [-7.899, 9.896, 10.792], [0.416, 4.099, 12.791], [-4.721, 4.152, 12.832], [-7.168, 7.821, 12.849], [2.146, 3.164, 16.713], [-6.502, 5.22, 16.703], [-2.173, 4.169, 16.502], [-7.251, 7.755, 20.177], [-3.035, 6.526, 20.203], [-1.358, 1.846, 20.184], [-6.296, 5.54, 23.666], [-2.344, 4.01, 23.726], [1.984, 3.003, 23.81]]}, "structure_relaxed_in_r2scan": {"lattice_angstrom": [[2.518, 3.561, 0.0], [-10.071, 7.121, 0.0], [1.001, -1.832, 39.848]], "species": ["Ba", "Ba", "Ba", "N", "N", "N", "N", "N", "N", "N", "N", "N", "N", "N", "N", "C", "C", "C", "C", "C", "C", "C", "C", "C", "C", "C", "C", "C", "C", "C", "C", "C", "C", "C", "C", "C", "C", "C", "C", "C", "C", "C", "C", "C", "C", "C", "C", "C", "C", "C", "C", "C", "C", "C", "C", "C", "C", "C", "C", "C", "C", "C", "C", "C", "C", "C", "C", "C", "C", "C", "C", "C", "C", "C", "C", "C", "C", "C", "C", "C", "C", "C", "C", "C", "C", "C", "C", "C", "C", "C", "C", "C", "C", "C", "C", "C", "C", "C", "C", "C", "C", "C", "C", "C", "C", "C", "C", "C", "C", "C", "C", "C", "C", "C", "C", "C", "C", "C", "C", "C", "C", "C", "C", "C", "C", "C", "C", "C", "C", "C", "C", "C", "C", "C", "C", "C", "C", "C", "C", "C", "C", "C", "C", "C", "C", "C", "C", "C", "C", "C", "C", "C", "C", "C", "C", "C", "C", "C", "C", "C", "C", "C", "C", "C", "C", "C", "C", "C", "C", "C", "C", "C", "C", "C", "C", "C", "C", "C", "C", "C", "C", "C", "C", "C", "C", "C", "C", "C", "C", "C", "C", "C", "C", "C", "C", "N", "N", "N", "N", "N", "N", "N", "N", "N", "N", "N", "N", "Ba", "Ba", "Ba", "Ba", "Ba", "Ba", "Ba", "Ba", "Ba", "Ba", "Ba", "Ba"], "cartesian_positions_angstrom": [[-4.542, 8.005, -11.652], [-2.003, 4.076, -11.641], [0.43, 0.731, -11.561], [-0.428, 2.853, -9.538], [-7.773, 6.337, -9.502], [-6.021, 8.848, -9.502], [-7.844, 9.843, -9.458], [-8.628, 8.822, -9.418], [-5.906, 5.195, -9.456], [-1.411, 1.867, -9.409], [-4.897, 6.14, -9.398], [-3.634, 5.325, -9.329], [-2.479, 6.225, -9.294], [-2.662, 2.674, -9.314], [-1.32, 5.367, -9.283], [-6.224, 8.004, -8.281], [-7.557, 7.106, -8.266], [2.444, 3.57, -8.252], [-8.804, 8.024, -8.228], [-0.108, 3.567, -8.245], [1.184, 4.474, -8.226], [-6.188, 4.456, -8.21], [-4.961, 7.103, -8.216], [-4.996, 3.546, -8.104], [-3.746, 4.458, -8.111], [-1.304, 4.467, -8.102], [-2.553, 3.554, -8.104], [-6.281, 8.899, -6.986], [-7.569, 9.793, -6.972], [-7.535, 6.232, -6.979], [1.24, 1.777, -6.959], [-0.029, 2.661, -6.964], [-6.268, 5.35, -6.945], [-1.29, 1.767, -6.928], [-5.008, 6.246, -6.921], [-3.765, 5.347, -6.873], [-2.533, 2.665, -6.87], [-2.504, 6.234, -6.856], [-1.276, 5.338, -6.853], [-7.55, 7.124, -5.701], [-8.818, 8.009, -5.692], [-6.292, 8.018, -5.698], [2.514, 3.553, -5.691], [1.252, 4.437, -5.675], [-0.008, 3.549, -5.674], [-5.029, 7.135, -5.67], [-6.29, 4.465, -5.665], [-1.262, 4.441, -5.63], [-5.036, 3.571, -5.63], [-3.776, 4.455, -5.628], [-2.521, 3.557, -5.626], [-7.554, 9.789, -4.42], [-6.295, 8.904, -4.424], [1.258, 1.774, -4.418], [-7.553, 6.236, -4.422], [-0.0, 2.661, -4.414], [-6.295, 5.35, -4.409], [-1.259, 1.771, -4.408], [-5.038, 6.24, -4.406], [-2.517, 2.663, -4.389], [-3.779, 5.348, -4.39], [-1.258, 5.338, -4.387], [-2.519, 6.234, -4.388], [-7.553, 7.121, -3.147], [-6.294, 8.011, -3.147], [-2.518, 7.121, -3.147], [-3.777, 4.451, -3.147], [-5.036, 7.121, -3.147], [-3.777, 8.011, -3.147], [-2.518, 3.561, -3.147], [-1.259, 4.451, -3.147], [-7.553, 10.682, -3.147], [-8.812, 8.011, -3.147], [0.0, 3.561, -3.147], [-1.259, 0.89, -3.147], [-6.294, 8.902, -1.888], [-7.553, 6.231, -1.888], [-3.777, 5.341, -1.888], [-2.518, 6.231, -1.888], [-6.294, 5.341, -1.888], [-5.036, 6.231, -1.888], [-1.259, 5.341, -1.888], [-2.518, 2.67, -1.888], [-8.812, 8.902, -1.888], [-7.553, 9.792, -1.888], [-1.259, 1.78, -1.888], [0.0, 2.67, -1.888], [-7.553, 7.121, -0.629], [-6.294, 8.011, -0.629], [-2.518, 7.121, -0.629], [-3.777, 4.451, -0.629], [-5.036, 7.121, -0.629], [-3.777, 8.011, -0.629], [-2.518, 3.561, -0.629], [-1.259, 4.451, -0.629], [-7.553, 10.682, -0.629], [-8.812, 8.011, -0.629], [0.0, 3.561, -0.629], [1.259, 4.451, -0.629], [-6.294, 8.902, 0.629], [-7.553, 6.231, 0.629], [-3.777, 5.341, 0.629], [-2.518, 6.231, 0.629], [-6.294, 5.341, 0.629], [-5.036, 6.231, 0.629], [-1.259, 5.341, 0.629], [-2.518, 2.67, 0.629], [-8.812, 8.902, 0.629], [-7.553, 9.792, 0.629], [-1.259, 1.78, 0.629], [0.0, 2.67, 0.629], [-7.553, 7.121, 1.888], [-6.294, 8.011, 1.888], [-2.518, 7.121, 1.888], [-3.777, 4.451, 1.888], [-5.036, 7.121, 1.888], [-3.777, 8.011, 1.888], [-2.518, 3.561, 1.888], [-1.259, 4.451, 1.888], [-7.553, 10.682, 1.888], [-8.812, 8.011, 1.888], [0.0, 3.561, 1.888], [1.259, 4.451, 1.888], [-6.294, 8.902, 3.147], [-7.553, 6.231, 3.147], [-3.777, 5.341, 3.147], [-2.518, 6.231, 3.147], [-6.294, 5.341, 3.147], [-5.036, 6.231, 3.147], [-1.259, 5.341, 3.147], [-2.518, 2.67, 3.147], [-8.812, 8.902, 3.147], [-7.553, 9.792, 3.147], [-1.259, 1.78, 3.147], [0.0, 2.67, 3.147], [-2.516, 3.559, 4.392], [-1.256, 4.446, 4.392], [-5.04, 3.565, 4.392], [-3.779, 4.452, 4.391], [0.005, 3.556, 4.405], [-3.783, 8.017, 4.406], [1.262, 4.447, 4.408], [-5.041, 7.125, 4.408], [0.002, -0.001, 4.422], [-6.299, 8.013, 4.418], [-7.557, 7.121, 4.419], [-8.81, 8.013, 4.423], [-2.521, 6.232, 5.632], [-2.515, 2.664, 5.638], [-1.258, 5.337, 5.634], [-3.783, 5.346, 5.636], [-1.253, 1.773, 5.662], [0.005, 2.664, 5.67], [-5.043, 6.238, 5.663], [-6.302, 5.348, 5.673], [-7.55, 9.794, 5.702], [-8.807, 8.9, 5.698], [-6.301, 8.9, 5.694], [-7.562, 6.233, 5.689], [-2.521, 3.56, 6.871], [-1.259, 4.444, 6.878], [-3.777, 4.45, 6.868], [-5.04, 3.566, 6.875], [-0.0, 3.556, 6.921], [1.256, 4.45, 6.932], [-6.297, 4.454, 6.927], [-5.039, 7.124, 6.933], [-6.307, 8.005, 6.967], [2.524, 3.57, 6.983], [-8.808, 8.022, 6.987], [-7.562, 7.11, 6.971], [-1.274, 5.342, 8.104], [-2.508, 6.229, 8.099], [-2.534, 2.678, 8.117], [-3.768, 5.334, 8.11], [-1.29, 1.794, 8.166], [-5.01, 6.217, 8.172], [-0.02, 2.683, 8.204], [-6.278, 5.328, 8.217], [-7.561, 6.196, 8.24], [1.262, 1.819, 8.271], [-6.3, 8.866, 8.264], [-7.555, 9.826, 8.291], [-3.75, 4.453, 9.347], [-5.003, 3.537, 9.35], [-1.299, 4.474, 9.355], [-2.557, 3.563, 9.355], [-0.101, 3.575, 9.462], [1.176, 4.524, 9.454], [-4.962, 7.049, 9.462], [-6.204, 4.431, 9.49], [-7.615, 7.043, 9.51], [-6.236, 7.898, 9.529], [-8.751, 8.096, 9.564], [2.452, 3.677, 9.588], [-2.474, 6.195, 10.53], [-3.639, 5.316, 10.553], [-1.3, 5.357, 10.545], [-2.679, 2.717, 10.574], [-1.405, 1.909, 10.632], [-4.892, 6.122, 10.651], [-0.368, 2.806, 10.698], [-7.989, 6.236, 10.737], [-5.974, 8.612, 10.751], [-5.909, 5.174, 10.772], [-8.3, 8.848, 10.825], [-7.91, 10.118, 10.843], [0.644, 3.775, 12.764], [-4.63, 4.05, 12.841], [-7.127, 7.489, 12.827], [2.254, 3.207, 16.944], [-6.219, 5.397, 17.005], [-1.968, 4.379, 16.928], [-6.997, 7.929, 20.542], [-2.836, 6.682, 20.652], [-1.192, 1.906, 20.59], [-6.164, 5.652, 24.196], [-2.046, 4.282, 24.296], [2.12, 3.104, 24.252]]}}, {"contact_face": "(110)", "contact_strains_percent": [-0.6, -0.6], "area_angstrom2": 35.9, "formula": "C128Ba10N16", "electron_barrier_eV": 2.42, "hole_barrier_eV": 2.88, "interface_energy_J_per_m2": 4.16, "k_mesh": [6, 4, 1], "largest_force_eV_per_angstrom": 0.258, "relaxation_settled": true, "thickest_mixed_layer_angstrom": 0.0, "contact_atoms": 10, "contact_atoms_over_3.6_angstrom_from_the_semiconductors": 6, "structure_from_the_learned_potential": {"lattice_angstrom": [[5.035, 0.0, 0.0], [0.0, 7.121, 0.0], [-1.267, 1.775, 39.945]], "species": ["Ba", "Ba", "N", "N", "N", "N", "N", "N", "N", "N", "C", "C", "C", "C", "C", "C", "C", "C", "C", "C", "C", "C", "C", "C", "C", "C", "C", "C", "C", "C", "C", "C", "C", "C", "C", "C", "C", "C", "C", "C", "C", "C", "C", "C", "C", "C", "C", "C", "C", "C", "C", "C", "C", "C", "C", "C", "C", "C", "C", "C", "C", "C", "C", "C", "C", "C", "C", "C", "C", "C", "C", "C", "C", "C", "C", "C", "C", "C", "C", "C", "C", "C", "C", "C", "C", "C", "C", "C", "C", "C", "C", "C", "C", "C", "C", "C", "C", "C", "C", "C", "C", "C", "C", "C", "C", "C", "C", "C", "C", "C", "C", "C", "C", "C", "C", "C", "C", "C", "C", "C", "C", "C", "C", "C", "C", "C", "C", "C", "C", "C", "C", "C", "C", "C", "C", "C", "C", "C", "N", "N", "N", "N", "N", "N", "N", "N", "Ba", "Ba", "Ba", "Ba", "Ba", "Ba", "Ba", "Ba"], "cartesian_positions_angstrom": [[2.479, 1.835, -12.786], [0.041, 5.391, -12.785], [2.752, 7.063, -10.677], [4.799, 3.498, -10.678], [2.288, 3.509, -10.654], [0.227, 7.067, -10.654], [1.051, 0.94, -10.652], [1.464, 4.503, -10.653], [3.975, 4.499, -10.636], [3.575, 0.944, -10.636], [4.951, 2.675, -9.454], [2.605, 6.236, -9.455], [1.345, 5.332, -9.443], [0.09, 6.242, -9.436], [3.692, 1.773, -9.438], [1.174, 1.768, -9.443], [2.429, 2.683, -9.437], [3.862, 5.333, -9.438], [5.024, 3.559, -8.185], [2.53, 7.119, -8.186], [1.271, 4.453, -8.179], [3.766, 0.894, -8.176], [1.248, 0.893, -8.177], [0.013, 7.12, -8.174], [3.788, 4.455, -8.175], [2.506, 3.56, -8.176], [2.517, 6.23, -6.921], [0.002, 2.669, -6.92], [1.262, 1.781, -6.916], [2.52, 2.671, -6.916], [3.776, 5.342, -6.915], [3.778, 1.78, -6.916], [1.258, 5.341, -6.917], [-0.0, 6.231, -6.916], [2.519, 0.0, -5.663], [5.036, 3.561, -5.663], [3.777, 4.451, -5.661], [2.518, 3.562, -5.661], [3.777, 0.891, -5.66], [0.0, 0.001, -5.66], [1.26, 0.89, -5.661], [1.259, 4.452, -5.661], [2.518, 6.231, -4.406], [3.777, 5.341, -4.404], [3.777, 1.781, -4.404], [2.518, 2.671, -4.405], [0.0, 2.67, -4.405], [0.0, 6.23, -4.404], [1.26, 5.342, -4.404], [1.26, 1.781, -4.404], [0.0, 0.0, -3.147], [3.777, 4.451, -3.147], [0.0, 3.561, -3.147], [3.777, 0.89, -3.147], [2.518, 0.0, -3.147], [1.259, 4.451, -3.147], [2.518, 3.561, -3.147], [1.259, 0.89, -3.147], [1.259, 1.78, -1.888], [0.0, 6.231, -1.888], [1.259, 5.341, -1.888], [0.0, 2.67, -1.888], [3.777, 1.78, -1.888], [2.518, 6.231, -1.888], [3.777, 5.341, -1.888], [2.518, 2.67, -1.888], [2.518, 3.561, -0.629], [1.259, 0.89, -0.629], [2.518, 0.0, -0.629], [1.259, 4.451, -0.629], [0.0, 3.561, -0.629], [3.777, 0.89, -0.629], [0.0, 0.0, -0.629], [3.777, 4.451, -0.629], [3.777, 5.341, 0.629], [2.518, 2.67, 0.629], [3.777, 1.78, 0.629], [2.518, 6.231, 0.629], [1.259, 5.341, 0.629], [0.0, 2.67, 0.629], [1.259, 1.78, 0.629], [0.0, 6.231, 0.629], [0.0, 0.0, 1.888], [3.777, 4.451, 1.888], [0.0, 3.561, 1.888], [3.777, 0.89, 1.888], [2.518, 0.0, 1.888], [1.259, 4.451, 1.888], [2.518, 3.561, 1.888], [1.259, 0.89, 1.888], [1.259, 1.78, 3.147], [0.0, 6.231, 3.147], [1.259, 5.341, 3.147], [0.0, 2.67, 3.147], [3.777, 1.78, 3.147], [2.518, 6.231, 3.147], [3.777, 5.341, 3.147], [2.518, 2.67, 3.147], [2.518, 3.561, 4.404], [2.517, 0.0, 4.404], [3.776, 4.45, 4.405], [1.259, 4.45, 4.404], [5.035, 0.001, 4.405], [3.776, 0.889, 4.404], [-0.0, 3.561, 4.404], [1.258, 0.889, 4.405], [2.518, 2.67, 5.661], [1.258, 5.341, 5.66], [5.035, 6.231, 5.661], [2.516, 6.23, 5.66], [5.035, 2.67, 5.66], [3.776, 5.341, 5.663], [3.776, 1.78, 5.661], [1.259, 1.781, 5.663], [1.26, 4.451, 6.916], [3.775, 0.89, 6.916], [2.518, 3.56, 6.916], [2.516, 7.121, 6.916], [5.033, 7.123, 6.916], [5.036, 3.561, 6.917], [1.256, 0.889, 6.921], [3.777, 4.45, 6.922], [3.788, 1.78, 8.176], [1.246, 5.341, 8.175], [2.505, 2.674, 8.177], [2.529, 6.235, 8.177], [0.011, 6.236, 8.178], [5.022, 2.674, 8.179], [3.764, 5.341, 8.185], [1.268, 1.78, 8.185], [1.17, 4.464, 9.437], [3.863, 0.902, 9.437], [2.433, 3.555, 9.436], [2.599, 7.116, 9.437], [0.084, 7.114, 9.444], [4.949, 3.553, 9.444], [3.689, 4.459, 9.455], [1.344, 0.9, 9.455], [2.312, 2.725, 10.633], [2.718, 6.285, 10.633], [4.001, 1.732, 10.652], [1.027, 5.293, 10.652], [0.203, 6.288, 10.653], [4.827, 2.725, 10.653], [1.488, 1.724, 10.675], [3.541, 5.282, 10.679], [1.217, 3.615, 12.787], [3.818, 0.054, 12.786], [1.271, 7.17, 16.455], [3.786, 3.606, 16.465], [3.757, 7.16, 19.976], [1.235, 3.599, 19.989], [1.223, 7.146, 23.498], [3.736, 3.584, 23.505]]}, "structure_relaxed_in_r2scan": {"lattice_angstrom": [[5.035, 0.0, 0.0], [0.0, 7.121, 0.0], [-1.287, 1.611, 40.509]], "species": ["Ba", "Ba", "N", "N", "N", "N", "N", "N", "N", "N", "C", "C", "C", "C", "C", "C", "C", "C", "C", "C", "C", "C", "C", "C", "C", "C", "C", "C", "C", "C", "C", "C", "C", "C", "C", "C", "C", "C", "C", "C", "C", "C", "C", "C", "C", "C", "C", "C", "C", "C", "C", "C", "C", "C", "C", "C", "C", "C", "C", "C", "C", "C", "C", "C", "C", "C", "C", "C", "C", "C", "C", "C", "C", "C", "C", "C", "C", "C", "C", "C", "C", "C", "C", "C", "C", "C", "C", "C", "C", "C", "C", "C", "C", "C", "C", "C", "C", "C", "C", "C", "C", "C", "C", "C", "C", "C", "C", "C", "C", "C", "C", "C", "C", "C", "C", "C", "C", "C", "C", "C", "C", "C", "C", "C", "C", "C", "C", "C", "C", "C", "C", "C", "C", "C", "C", "C", "C", "C", "N", "N", "N", "N", "N", "N", "N", "N", "Ba", "Ba", "Ba", "Ba", "Ba", "Ba", "Ba", "Ba"], "cartesian_positions_angstrom": [[2.468, 1.78, -12.885], [0.051, 5.334, -12.884], [2.718, 7.075, -10.683], [4.832, 3.514, -10.684], [2.316, 3.521, -10.679], [0.202, 7.082, -10.679], [1.074, 0.927, -10.67], [1.446, 4.488, -10.67], [3.961, 4.485, -10.658], [3.59, 0.925, -10.658], [4.958, 2.673, -9.461], [2.595, 6.234, -9.46], [1.336, 5.332, -9.454], [0.079, 6.239, -9.452], [3.7, 1.772, -9.45], [1.182, 1.771, -9.453], [2.439, 2.679, -9.452], [3.853, 5.333, -9.449], [5.025, 3.559, -8.187], [2.529, 7.119, -8.187], [1.27, 4.453, -8.184], [3.765, 0.892, -8.182], [1.247, 0.892, -8.183], [0.012, 7.119, -8.184], [3.788, 4.452, -8.182], [2.506, 3.558, -8.184], [2.519, 6.23, -6.924], [-0.0, 2.67, -6.924], [1.258, 1.78, -6.923], [2.517, 2.67, -6.923], [3.778, 5.34, -6.922], [3.776, 1.78, -6.922], [1.26, 5.341, -6.923], [0.001, 6.23, -6.923], [2.518, 0.0, -5.665], [5.036, 3.561, -5.666], [3.777, 4.451, -5.665], [2.518, 3.561, -5.665], [3.776, 0.89, -5.665], [-0.0, 0.001, -5.665], [1.259, 0.89, -5.665], [1.259, 4.451, -5.665], [2.517, 6.231, -4.406], [3.776, 5.341, -4.406], [3.777, 1.78, -4.406], [2.518, 2.671, -4.407], [0.0, 2.67, -4.406], [0.0, 6.231, -4.406], [1.259, 5.341, -4.406], [1.259, 1.78, -4.406], [0.0, 0.0, -3.147], [3.777, 4.451, -3.147], [0.0, 3.561, -3.147], [3.777, 0.89, -3.147], [2.518, 0.0, -3.147], [1.259, 4.451, -3.147], [2.518, 3.561, -3.147], [1.259, 0.89, -3.147], [1.259, 1.78, -1.888], [0.0, 6.231, -1.888], [1.259, 5.341, -1.888], [0.0, 2.67, -1.888], [3.777, 1.78, -1.888], [2.518, 6.231, -1.888], [3.777, 5.341, -1.888], [2.518, 2.67, -1.888], [2.518, 3.561, -0.629], [1.259, 0.89, -0.629], [2.518, 0.0, -0.629], [1.259, 4.451, -0.629], [0.0, 3.561, -0.629], [3.777, 0.89, -0.629], [0.0, 0.0, -0.629], [3.777, 4.451, -0.629], [3.777, 5.341, 0.629], [2.518, 2.67, 0.629], [3.777, 1.78, 0.629], [2.518, 6.231, 0.629], [1.259, 5.341, 0.629], [0.0, 2.67, 0.629], [1.259, 1.78, 0.629], [0.0, 6.231, 0.629], [0.0, 0.0, 1.888], [3.777, 4.451, 1.888], [0.0, 3.561, 1.888], [3.777, 0.89, 1.888], [2.518, 0.0, 1.888], [1.259, 4.451, 1.888], [2.518, 3.561, 1.888], [1.259, 0.89, 1.888], [1.259, 1.78, 3.147], [0.0, 6.231, 3.147], [1.259, 5.341, 3.147], [0.0, 2.67, 3.147], [3.777, 1.78, 3.147], [2.518, 6.231, 3.147], [3.777, 5.341, 3.147], [2.518, 2.67, 3.147], [2.518, 3.56, 4.406], [2.517, -0.0, 4.406], [3.777, 4.451, 4.406], [1.259, 4.451, 4.406], [5.036, -0.0, 4.406], [3.776, 0.89, 4.406], [-0.0, 3.561, 4.405], [1.258, 0.89, 4.406], [2.518, 2.67, 5.664], [1.259, 5.341, 5.665], [5.035, 6.231, 5.664], [2.518, 6.231, 5.665], [5.036, 2.67, 5.664], [3.777, 5.342, 5.666], [3.777, 1.78, 5.665], [1.259, 1.781, 5.665], [1.258, 4.449, 6.922], [3.778, 0.889, 6.922], [2.517, 3.559, 6.922], [2.519, 7.12, 6.922], [5.036, 7.12, 6.923], [5.035, 3.56, 6.922], [1.26, 0.889, 6.923], [3.776, 4.449, 6.923], [3.788, 1.779, 8.183], [1.247, 5.339, 8.183], [2.506, 2.672, 8.183], [2.53, 6.232, 8.182], [0.012, 6.233, 8.184], [5.024, 2.673, 8.183], [3.766, 5.339, 8.186], [1.269, 1.778, 8.186], [1.181, 4.46, 9.451], [3.854, 0.899, 9.45], [2.442, 3.553, 9.45], [2.594, 7.114, 9.449], [0.076, 7.113, 9.453], [4.96, 3.552, 9.452], [3.7, 4.456, 9.459], [1.336, 0.895, 9.46], [2.33, 2.706, 10.659], [2.704, 6.267, 10.658], [3.978, 1.744, 10.676], [1.058, 5.304, 10.676], [0.183, 6.268, 10.67], [4.854, 2.708, 10.669], [1.458, 1.735, 10.685], [3.577, 5.297, 10.684], [1.212, 3.601, 12.885], [3.821, 0.041, 12.885], [1.28, 7.175, 16.702], [3.778, 3.635, 16.691], [3.738, 7.174, 20.207], [1.206, 3.606, 20.191], [1.284, 7.187, 23.693], [3.776, 3.626, 23.661]]}}], "run_times": ["structure search with the learned potential PET-MAD, 2 runs (154 to 219 atoms): 949 to 1,807 s each on 16 vCPUs (AMD EPYC).", "r²SCAN relaxation in our DFT code, 2 runs (154 to 219 atoms): 586 to 1,191 s each on 16 vCPUs (Intel Xeon).", "r²SCAN single point in our DFT code, 2 runs (154 to 219 atoms): 571 to 821 s each on 16 vCPUs (Intel Xeon)."]}